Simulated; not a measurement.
{"film": "amorphous SiOₓ with x = 1.75", "guest": "Rh", "charge": "0", "method": "Plane-wave PAW DFT in our DFT code, at Γ, in fixed periodic cells with one added atom of the guest. Many starts were proposed by a learned potential, and r²SCAN found every structure here, with a cutoff of 330 eV, coarse grids and a held total spin. Energies are single points at those structures, with a free spin and the program's search for lower electronic states, in r²SCAN, r²SCAN+rVV10 and PBEsol at 570 eV, and in HSE06 and DD-PBE0 at 510 eV. (The cutoffs are smooth, and the program's warnings quote their upper ends, 10% higher.) Another method may prefer another site, spin or path than r²SCAN's. DD-PBE0 is PBE0 with 1/ε∞ of exact exchange, here 0.43. A full shell with a wide gap was tested for a magnetic state only in r²SCAN. There is no spin–orbit coupling, and no thermal or zero-point term. A cell's highest filled and lowest empty Kohn–Sham levels are given where they lie at the guest, shifted for its images, which can put them outside the gap.", "cells": "The film is modelled by 5 periodic cells, with no surface, which were chosen from 12 for a low energy and a wide gap. Each was built from chosen groups, with no dangling bond, by Wooten, Winer and Weaire's bond switching on our own rough springs, at a chosen 2.2 g/cm³, so its chemistry is assumed, and a deposited film has more defects. The learned potential PET-MAD-S 1.6 then relaxed each, with or without a brief anneal, and kept whichever of 30 or more local disturbances lowered it, and r²SCAN+rVV10 relaxed it to zero stress. This record uses 2 of them.", "check_against_measurements": "This film and charge haven't been checked. In the method's main check, which it missed, singly charged ions' barriers in SiO₂ and As₂Se₃ were about a quarter too low. Six looser comparisons were from 56% too low to 31% too high, and four disputed or doubtful measurements were missed by factors of 2 to 9.", "known_errors": "Cells' barriers scatter by a median 21% of their mean. A missed chain leaves a barrier too high, and a missed site too low. Searched twice as hard from another seed, 11 barriers under 2.8 eV moved by a mean of 7% (37% at worst). Higher ones are usually too high: 11 moved by a mean of 12% (39% at worst), mostly downwards. The RPA, at r²SCAN's structures, differed from 113 full shells' barriers by a mean of 4%, and VASP's r²SCAN from 14 barriers by 1%. In cells four times as large, 9 barriers at charge +1 moved by a mean of 1.4%, and 3 other saddles weren't found again. Real films have rarer and deeper traps, and other defects, than a few small cells do.", "film_alone": {"atoms_in_a_cell": {"Si": 40, "O": 70}, "density_g_per_cm3": 2.28, "r²SCAN_permittivity_at_Γ_as_a_median_of_three_cells": {"static": 4.16, "optical": 2.35}, "gap_at_Γ_eV": {"r²SCAN": 4.88, "r²SCAN+rVV10": 4.83, "PBEsol": 4.38, "HSE06": 5.78, "DD-PBE0": 8.06}}, "definitions": "A cell's barrier is the highest top on the lowest chain of hops found that takes the guest from its lowest site to a site at least 10 Å away, and counts from the lowest site. The search, in r²SCAN, pulled the guest from the low sites in many directions, ran elastic bands between some of them, converged the saddles that mattered, and relaxed to both sides of each. The other methods were run only at the first site and r²SCAN's one or two highest tops, so they can miss their own highest. It's that atom's own barrier, with no field and no other defect. The charge is the whole cell's, and the barrier has no correction for its images. The film's strain energy is that of its atoms as they stand, with the guest taken away, over the untouched film. Its lasting change compares the last site with the first, each emptied and relaxed. Two of the film's atoms count as bonded up to 0.33 Å over their covalent radii's sum, unless both are Si, Ge, B or P and they share two or more N, O or C neighbours. A bond is listed as broken or made only if their distance also changes by over 0.5 Å, and a metal's contacts with metals, Si or Ge aren't listed.", "this_charge's_mean_energy_over_the_stablest_at_mid-gap_eV": {"r²SCAN": 0.0, "HSE06": 0.0}, "mean_barrier_eV": {"r²SCAN": 2.39, "r²SCAN+rVV10": 2.38, "PBEsol": 2.46, "HSE06": 2.2, "DD-PBE0": 2.14}, "methods_spread_percent_of_r²SCAN's": 13, "methods_agree_on_the_cells'_order": true, "rates": {"about": "log₁₀ of the rate a second of such a move, from each method's mean barrier, with an assumed prefactor of 10¹³ a second, no field, and the film and the charge unchanged. An error of 0.2 eV is 1.5 powers of ten at 400 °C.", "100 °C": {"r²SCAN": -19.3, "r²SCAN+rVV10": -19.1, "PBEsol": -20.2, "HSE06": -16.7, "DD-PBE0": -15.9, "r²SCAN's_slowest_and_fastest_cells": [-24.3, -14.2]}, "400 °C": {"r²SCAN": -4.9, "r²SCAN+rVV10": -4.8, "PBEsol": -5.4, "HSE06": -3.5, "DD-PBE0": -3.0, "r²SCAN's_slowest_and_fastest_cells": [-7.7, -2.1]}}, "by_cell": {"cell 1": {"search": "16 paths that a learned potential proposed, 938 pulls (76 of them drawing together atoms of the film that had lost a bond) and 32 bands met 242 sites and 78 converged saddles, in 30,091 force calls, of which the last 3,994 gained little or nothing. It had gone on from a lower site that was found after it first ended.", "barrier_eV": {"r²SCAN": 2.76, "r²SCAN+rVV10": 2.76, "PBEsol": 2.6, "HSE06": 2.58, "DD-PBE0": 2.63}, "r²SCAN": {"lowest_site": {"film's_bonds_changed": {"broken": {"Si–O": 1, "Si–Si": 1}, "made": {"Si–O": 1}}, "neighbours_Å": "Si 2.20, Si 2.22, O 2.34, O 2.50", "cell's_moment_μB": 1.0, "guest's_Hirshfeld_moment_μB": 0.79, "highest_filled_level": {"over_the_film's_valence_edge_eV": 1.0, "share_on_the_guest": 0.35}, "lowest_empty_level": {"over_the_film's_valence_edge_eV": 2.32, "share_on_the_guest": 0.74}, "film's_strain_energy_eV": 2.44}, "highest_top": {"distance_from_the_lowest_site_Å": 6.9, "film's_bonds_changed_since_then": {"made": {"Si–Si": 1}}, "neighbours_Å": "Si 2.34, O 2.35, Si 2.57, O 2.60, O 2.62, Si 2.65", "cell's_moment_μB": 1.0, "guest's_Hirshfeld_moment_μB": 0.87, "highest_filled_level": {"over_the_film's_valence_edge_eV": 1.53, "share_on_the_guest": 0.67}, "lowest_empty_level": {"over_the_film's_valence_edge_eV": 2.91, "share_on_the_guest": 0.71}, "film's_strain_energy_eV": 1.65}, "hops": [{"top_eV": 2.27, "neighbours_at_the_top_Å": "Si 2.17, Si 2.21, O 2.26, Si 2.88", "next_site_eV": 0.74, "neighbours_there_Å": "Si 2.19, Si 2.27, O 2.50", "guest_moves_Å": 6.1, "film's_largest_move_Å": 1.2, "lesser_sites_passed": 2}, {"top_eV": 2.22, "neighbours_at_the_top_Å": "Si 2.24, Si 2.40, Si 2.46, Si 2.91", "next_site_eV": 1.74, "neighbours_there_Å": "Si 2.19, Si 2.25, O 2.35, O 2.63", "guest_moves_Å": 3.6, "film's_largest_move_Å": 1.3}, {"top_eV": 2.06, "top_is": "the highest point of a pull or a band, as no saddle converged", "neighbours_at_the_top_Å": "Si 2.20, Si 2.22, O 2.65", "next_site_eV": 1.39, "neighbours_there_Å": "Si 2.20, Si 2.25, O 2.32, O 2.61", "guest_moves_Å": 3.4, "film's_largest_move_Å": 1.5, "lesser_sites_passed": 2}, {"top_eV": 2.65, "neighbours_at_the_top_Å": "O 2.17, O 2.24, Si 2.65, Si 2.99", "next_site_eV": 2.08, "neighbours_there_Å": "Si 2.23, Si 2.27, O 2.29, O 2.44", "guest_moves_Å": 1.4, "film's_largest_move_Å": 1.0}, {"top_eV": 2.37, "neighbours_at_the_top_Å": "Si 2.16, Si 2.19, O 2.27, O 2.46", "next_site_eV": 1.75, "neighbours_there_Å": "Si 2.20, Si 2.23, O 2.45", "guest_moves_Å": 3.1, "film's_largest_move_Å": 0.9, "lesser_sites_passed": 1}, {"top_eV": 2.76, "neighbours_at_the_top_Å": "Si 2.34, O 2.35, Si 2.57, O 2.60, O 2.62, Si 2.65", "next_site_eV": 1.35, "neighbours_there_Å": "Si 2.20, Si 2.22, O 2.53, O 2.59", "guest_moves_Å": 3.8, "film's_largest_move_Å": 1.0, "lesser_sites_passed": 6}], "film's_bonds_changed_at_the_end": {"broken": {"Si–Si": 1}, "made": {"Si–Si": 1}}, "lasting_change_in_the_film_eV": 0.0}}, "cell 2": {"search": "194 pulls and 12 bands met 69 sites and 16 converged saddles, in 6,877 force calls, of which the last 3,864 gained little or nothing.", "barrier_eV": {"r²SCAN": 2.01, "r²SCAN+rVV10": 2.0, "PBEsol": 2.32, "HSE06": 1.82, "DD-PBE0": 1.65}, "r²SCAN": {"lowest_site": {"film's_bonds_changed": "none", "neighbours_Å": "Si 2.15, Si 2.25, Si 2.31, O 2.45, O 2.47", "cell's_moment_μB": 1.0, "guest's_Hirshfeld_moment_μB": 0.52, "highest_filled_level": {"over_the_film's_valence_edge_eV": 1.86, "share_on_the_guest": 0.44}, "lowest_empty_level": {"over_the_film's_valence_edge_eV": 3.06, "share_on_the_guest": 0.49}, "film's_strain_energy_eV": 2.02, "atoms_within_3.6_Å_of_the_guest_xyz": "Si -0.55 -0.22 -2.06; Si -1.99 -1.04 0.18; Si 1.26 1.41 -1.34; O 0.28 1.66 1.78; O 2.17 1.19 0.08; O -1.58 -2.18 1.25; Si 1.90 1.72 1.61; O -1.73 0.71 -2.73; O -3.16 -0.19 0.95; Si -0.90 2.80 1.72; O -2.73 -1.80 -1.06; O 0.94 3.00 -1.42; O -0.21 -1.34 -3.20; O 2.21 1.10 -2.61"}, "highest_top": {"distance_from_the_lowest_site_Å": 9.8, "film's_bonds_changed_since_then": "none", "neighbours_Å": "O 2.26, O 2.39, Si 2.63, O 2.64", "cell's_moment_μB": 1.0, "guest's_Hirshfeld_moment_μB": 1.0, "highest_filled_level": {"over_the_film's_valence_edge_eV": 2.38, "share_on_the_guest": 0.85}, "lowest_empty_level": {"over_the_film's_valence_edge_eV": 3.73, "share_on_the_guest": 0.84}, "film's_strain_energy_eV": 0.32}, "hops": [{"neighbours_at_the_top_Å": "Si 2.23, Si 2.29, Si 2.64", "neighbours_there_Å": "Si 2.23, Si 2.26, O 2.27, Si 2.42, Si 2.43", "guest_moves_Å": 5.7, "film's_largest_move_Å": 1.3, "lesser_sites_passed": 4}, {"neighbours_at_the_top_Å": "O 2.26, O 2.39, Si 2.63, O 2.64", "neighbours_there_Å": "O 2.19, O 2.25, Si 2.38, Si 2.95", "guest_moves_Å": 5.3, "film's_largest_move_Å": 1.2, "lesser_sites_passed": 4}], "film's_bonds_changed_at_the_end": "none", "lasting_change_in_the_film_eV": 0.0}}}, "run_times": ["further relaxations at one charge, in r²SCAN at the searches' cutoff, in our DFT code, 2 runs (111 atoms): 139 to 146 s each on one H100.", "a stretch of the search for hops, in r²SCAN at the searches' cutoff, in our DFT code, 5 runs (111 atoms): 748 to 3,422 s each on one H100.", "searches for saddles and their ends with a learned potential, and not DFT, 4 runs (111 atoms): 355 to 435 s each on one shared H100.", "saddles from proposed paths, in r²SCAN at the searches' cutoff, in our DFT code, 2 runs (111 atoms): 195 to 235 s each on one H100.", "bands that could complete a lower chain, in r²SCAN at the searches' cutoff, in our DFT code, 2 runs (111 atoms): 40 to 67 s each on one H100.", "relaxations of the film with the guest taken out, in r²SCAN at the searches' cutoff, in our DFT code, 3 runs (110 atoms): 154 to 281 s each on 4 vCPUs (AMD EPYC, AMD EPYC 9755).", "single points in r²SCAN, with the search for lower states, in our DFT code, 7 runs (110 to 111 atoms): 97 to 631 s each on 8 vCPUs (AMD EPYC 9755, Intel Xeon 6975P-C).", "single points in r²SCAN, then r²SCAN+rVV10, then PBEsol, with the search for lower states, in our DFT code, 5 runs (111 atoms): 260 to 309 s each on 8 vCPUs (AMD EPYC 9755, Intel Xeon 6975P-C).", "single points in HSE06, then DD-PBE0, with the search for lower states, in our DFT code, 5 runs (111 atoms): 27 to 38 s each on one H100."]}